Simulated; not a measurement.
{"formula": "Ag2BrClF", "space_group": "C2/m", "property": "electric field gradients and quadrupole couplings", "method": {"name": "r²SCAN+rVV10", "program": "dft", "known_error": "In our tests on 74 crystals, none a known magnet or with a U, 83 quadrupole couplings lay typically 10% from the measured ones, but small ones can be far off, and in four salts with nearly degenerate d orbitals Fe's Mössbauer splittings were mostly 1.6 to 3 times too large."}, "notes": ["The gradients are for atoms at rest. Vzz is the tensor's principal value of largest size. A coupling is the size of eQVzz/h, for the isotope's tabulated quadrupole moment Q (Stone, IAEA, INDC(NDS)-0833, 2021). A site's number counts its element's sites in the structure's order.", "The gradients are those of the magnetic state, whose order, uneven filling of the orbitals or slight distortion can give a site a gradient or an asymmetry that the structure's symmetry forbids. Where it makes a site's atoms differ, the largest is given. An NQR line leaves out the hyperfine field of that order, which would split it.", "The remaining notes are on the crystal's structure and ground state.", "Without a U, r²SCAN+rVV10 can turn an insulating oxide or halide with moments into a metal.", "r²SCAN+rVV10 can give a metal moments that are too large, or that the real one lacks, and can choose the wrong order."], "caution": "Some of these results are doubtful; see the notes after them.", "structure": {"cell": {"a": 13.427, "b": 3.862, "c": 8.657, "beta": 107.12}, "sites": [["Ag", "4i", 0.1709, 0, 0.3079], ["Ag", "4i", 0.3524, 0, 0.1249], ["Br", "4i", 0.1763, 0, 0.6411], ["Cl", "4i", 0.4602, 0, 0.7669], ["F", "4i", 0.1785, 0, 0.0321]], "relaxed_in": "r²SCAN+rVV10", "starting_structure": "a calculated one from the Alexandria database"}, "values": {"sites": {"Ag1": {"Vzz_1e21_V_per_m2": -3.99, "asymmetry": 0.06}, "Ag2": {"Vzz_1e21_V_per_m2": 3.17, "asymmetry": 0.82}, "Br": {"Vzz_1e21_V_per_m2": -13.1, "asymmetry": 0.26, "isotope": "79Br", "quadrupole_coupling_size_MHz": 97.4, "highest_NQR_line_MHz": 49.2}, "Cl": {"Vzz_1e21_V_per_m2": -15.3, "asymmetry": 0.88, "Vzz_axis": "at 90° to its shortest bond (to Ag)", "isotope": "35Cl", "quadrupole_coupling_size_MHz": 30.2, "highest_NQR_line_MHz": 16.9}, "F": {"Vzz_1e21_V_per_m2": -2.92, "asymmetry": 0.85}}}, "ground_state": {"method": "r²SCAN+rVV10", "program": "dft", "energy_above_hull_meV_per_atom": 24, "magnetic_order": "ferromagnetic", "kind_of_order_is_decided_in_this_method": false}, "notes_on_the_results": {"notes": ["By Löwdin's projections, Cl's p orbital along the axis of Vzz holds 1.98 electrons, and the two across it 1.76 each on average. These counts move charge from anions to cations, so they compare only between sites with like neighbours, and to about 0.03 electron. In our tests such counts followed large changes of a gradient, but not always those of about 10%.", "At Ag1, Ag2, Br and F, a coarser mesh of k-points may change the gradient by up to a quarter, or by 0.04 × 10²¹ V/m² where it is small.", "Where the asymmetry is near 1, Vzz's sign and axis say little.", "The remaining notes are on the crystal's structure and ground state.", "The crystal's strongest bonds, judged by their lengths, formed layers before its relaxation, and now form a three-dimensional network.", "The magnetic order is undecided, since the lowest states are too close to rank with confidence."]}, "run_times": {"this_property": ["r²SCAN+rVV10 single point with electric field gradients, 2 runs (10 atoms, spin-polarised): 90 s (1,800 k-points) and 1.7 min (972 k-points) on 16 vCPUs.", "r²SCAN+rVV10 single point (10 atoms, 600 k-points, spin-polarised): 51 s on 16 vCPUs (Intel Xeon).", "Together these used 65 vCPU-minutes."]}}